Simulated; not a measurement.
{"formula": "BaZn3Sn4O12", "space_group": "Im-3", "property": "point defect", "of": {"defect": "Zn on Sn's site"}, "method": {"name": "r²SCAN supercell at one k-point, searched from several starting structures in PBEsol, corrected for its size, and set against HSE06's band edges", "program": "VASP 6.6.1, with our DFT code for the band edges and the permittivity, and pydefect 0.10.1 for the correction"}, "notes": ["The remaining notes are on the crystal's structure and ground state.", "The gap of an oxide of Zn, Cd, In or tetravalent Sn in r²SCAN is often half the real one."], "caution": "Some of these results are doubtful; see the notes after them.", "structure": {"cell": {"a": 7.794}, "sites": [["Ba", "2a", 0, 0, 0], ["Zn", "6b", 0, 0.5, 0.5], ["Sn", "8c", 0.25, 0.25, 0.25], ["O", "24g", 0, 0.1814, 0.3104]], "relaxed_in": "r²SCAN", "starting_structure": "a calculated one from the Alexandria database"}, "values": {"host_band_gap_eV": 2.95, "stable_charges": null, "transition_levels": [{"charges": "+2/0", "above_valence_band_eV": null, "below_conduction_band_eV": null}, {"charges": "0/-1", "above_valence_band_eV": null, "below_conduction_band_eV": null}, {"charges": "-1/-2", "above_valence_band_eV": null, "below_conduction_band_eV": null}], "formation_energy_with_fermi_level_at_valence_band_top_eV": {"+2": null, "0": null, "-1": null, "-2": 5.84}, "formation_energy_with_fermi_level_in_mid_gap_eV": null, "growth_for_these_energies": {"favours_the_defect": "most", "chemical_potentials_from_elements_at_0_K_eV": {"Zn": -2.17, "Sn": -3.41}, "in_equilibrium_with": ["the phases into which the crystal would decompose, in its place", "O₂ gas at 1000 K and 1 bar", "solid SnO₂ from the Materials Project", "solid ZnO from the Materials Project"]}, "opposite_growth": {"chemical_potentials_from_elements_at_0_K_eV": {"Zn": -0.47, "Sn": 0.0}, "in_equilibrium_with": ["the phases into which the crystal would decompose, in its place", "elemental Sn", "solid SnO₂ from the Materials Project", "solid ZnO from the Materials Project"], "adds_to_formation_energy_eV": 1.7}, "unpaired_electrons": {"+2": 2, "0": null, "-1": 1, "-2": 0}}, "ground_state": {"method": "r²SCAN", "program": "our DFT code", "energy_above_hull_meV_per_atom": 79, "magnetic_order": "none"}, "notes_on_the_results": {"notes": ["Charges from +2 to −2 were calculated, in a supercell of 80 atoms whose images lie 11.0 Å apart. There, at one mean-value k-point, away from Γ, VASP relaxed 19 defect structures with PBEsol, and then, with r²SCAN, the best at each charge that the defect held. A relaxation stops, often at its first step in the second functional, once it is predicted to gain under 4 meV more in the first or 8 meV in the second, and that gain is counted. One that runs out of steps may have up to 50 meV left. The size correction (after Kumagai and Oba) uses a static permittivity of 22.", "Aligned by the mean electrostatic potential, HSE06's valence-band top lies 0.91 eV below r²SCAN's, and its conduction-band bottom 0.16 eV above r²SCAN's, whose gap is 1.89 eV with the supercell's settings. These values leave out spin–orbit coupling, which hardly changes the ground state's gap. Unless it is said below, a deep level stays put while those edges move, so its depth changes by that edge's shift.", "At a charge of −2, it has 6 O at 2.12 Å, where Sn had 6 O at 2.07 Å. At a charge of −1, with one unpaired electron and 49% of the atoms' spin on four O and one Zn, it has 6 O at 2.10 Å, where Sn had 6 O at 2.07 Å. At a charge of 0, with two unpaired electrons and 49% of the atoms' spin on six O and one Zn, it has 6 O at 2.08 Å, where Sn had 6 O at 2.07 Å. At a charge of +2, with two unpaired electrons and 44% of the atoms' spin on three O, it has 5 O at 1.91 to 2.14 Å, where Sn had 6 O at 2.07 Å (of which 1 O is now 2.50 Å away), and lies 0.5 Å off the site, and one O atom has moved 1.4 Å off its site, and two O have formed a bond of 1.42 Å.", "These energies put the crystal 79 meV per atom above its competing phases of other formulas, so it is taken as level with them, which narrows the chemical potentials' range or fixes them.", "The following capture's numbers are only for information, and aren't settled, since the energy of one of its two charges isn't. At a charge of −1 the defect can capture an electron from the conduction-band bottom, which frees 1.55 eV. The atoms then move, by 0.9 amu^½ Å in mass-weighted distance, and give 0.41 eV to phonons, so the emission peaks at 1.14 eV. Of that relaxation, 0.31 eV is the correction for the cell's size, mostly for the ions' polarisation beyond it. The motion and its forces are only those within the cell. By the forces that set off that motion, the phonons' mean energy is 67 meV, and so the Huang–Rhys factor is 6.1. That makes the band 0.39 eV wide at half its height in the cold, and 0.42 eV at 300 K. The two states' parabolas cross 0.79 eV up, which is the classical barrier to capture without light. Any error in HSE06's gap passes into these energies.", "This method gives each carrier all of its band edge's move from r²SCAN to HSE06, or none of it, though a carrier may really take a part. Carriers that several atoms near the defect share are given none, which may leave the calculated state too low at a charge of +2, +1, 0 and −1. So the energy at a charge of +2, +1, 0 or −1 turns on that, and isn't settled. That leaves the list of stable charges and the levels (+2/0), (0/−1) and (−1/−2) unsettled.", "O₂ is taken as no richer than at 1000 K and 1 bar, and all else is at 0 K. With the Fermi level near enough to the conduction-band bottom its energy is below zero, so it would form until it had pushed the Fermi level back. No growth is in equilibrium with so unstable a crystal. Its own atoms' chemical potentials are on average 0.08 eV higher than those that are used, and one element's may be many times that, which would shift the formation energies, but not the levels.", "The energy at a charge of +2 and the levels beside it aren't settled, since they turn on whether one of its orbitals shifts with a band edge from r²SCAN to HSE06. Each charge's spin was chosen at a k-point that splits degenerate levels, and in PBEsol unless another came close there, so a higher one may be the true one. Only the nearest neighbours are listed, so longer bonds may be left out. HSE06 often makes so wide a gap too narrow, by a few tenths of an eV or, in the widest, by over 2 eV, so levels may lie further from one edge or both than is given, and one just inside the true gap may be missed. The edges' error also passes into the formation energies of charged states, and of those with a shallow or localised carrier.", "With two or more holes, this defect may have a lower structure than the search found, since two O atoms can then bond, and not every pair was tried. So the values that this is likeliest to change aren't given, and the others are for the structures that were found."], "on_the_method": {"known_error": "This sort of defect wasn't checked systematically, but donors' levels deeper than 0.1 eV were 0.4 eV from measured ones on average, and anion vacancies' 0.6 eV; formation energies were 0.5 eV off for Schottky and Frenkel pairs, nearly all in halides, and a like calculation of neutral oxygen vacancies was 0.8 eV off."}}, "run_times": {"this_property": ["Our DFT code, r²SCAN single point (20 atoms, 32 k-points): 7 s on 4 vCPUs (Intel Xeon).", "Our DFT code, HSE06 single point with band energies (20 atoms, 32 k-points, bands at 1 k-point): 53 s on 16 vCPUs (Intel Xeon).", "Our DFT code, r²SCAN single point with band energies (20 atoms, 5×5×5 k-mesh, bands at 4 k-points): 11 s on 4 vCPUs (Intel Xeon).", "Our DFT code, r²SCAN DFPT Γ-point phonons, permittivity and Born charges with their ground state (20 atoms, 4×4×4 k-mesh, further k-points of its own for the field's response): 71 s on 16 vCPUs (Intel Xeon).", "Our DFT code, r²SCAN DFPT Γ-point phonons with their ground state (20 atoms, 256 k-points): 1.7 min on 16 vCPUs (Intel Xeon).", "pydefect, finite-size charge corrections, 27 runs: 1 to 3 s each on 4 vCPUs (AMD EPYC), summing to 51 s.", "Its runs, timed or not, include those on the perfect crystal, and any on an element, but not those behind its hull of competing phases."]}}